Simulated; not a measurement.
{"formula": "NiPd9Pt2", "space_group": "P4/mmm", "property": "electric field gradients and quadrupole couplings", "method": {"name": "r²SCAN", "program": "our DFT code", "known_error": "These runs use our DFT code's usual PAW data, as the ground state did."}, "notes": ["The gradients are for atoms at rest. Vzz is the tensor's principal value of largest size. A coupling is the size of eQVzz/h, for the isotope's tabulated quadrupole moment Q (Stone, IAEA, INDC(NDS)-0833, 2021). A site's number counts its element's sites in the structure's order.", "Spin–orbit coupling is left out, which can move the gradients at and beside Pt. In our tests it moved some heavy elements' by next to nothing, and Bi's in Bi₂Se₃ by over half.", "We haven't compared a gradient at Pt with measurement, so the known error doesn't cover it.", "The gradients are those of the magnetic state, whose order, uneven filling of the orbitals or slight distortion can give a site a gradient or an asymmetry that the structure's symmetry forbids. Where it makes a site's atoms differ, the largest is given. An NQR line leaves out the hyperfine field of that order, which would split it.", "The remaining notes are on the crystal's structure and ground state.", "r²SCAN can give a metal moments that are too large, or that the real one lacks, and can choose the wrong order."], "caution": "Some of these results are doubtful; see the notes after them.", "structure": {"cell": {"a": 3.882, "c": 11.701}, "sites": [["Ni", "1a", 0, 0, 0], ["Pd", "1c", 0.5, 0.5, 0], ["Pd", "2e", 0, 0.5, 0.5], ["Pd", "2h", 0.5, 0.5, 0.329], ["Pd", "4i", 0, 0.5, 0.1596], ["Pt", "2g", 0, 0, 0.3312]], "relaxed_in": "r²SCAN", "starting_structure": "a calculated one from the Alexandria database"}, "values": {"sites": {"Ni": {"Vzz_1e21_V_per_m2": 3.13, "asymmetry": 0.0, "isotope": "61Ni", "quadrupole_coupling_size_MHz": 12.3, "highest_NQR_line_MHz": 6.14}, "Pd1": {"Vzz_1e21_V_per_m2": null}, "Pd2": {"Vzz_1e21_V_per_m2": 1.02, "asymmetry": 0.98, "isotope": "105Pd", "quadrupole_coupling_size_MHz": 16.3, "highest_NQR_line_MHz": 4.33}, "Pd3": {"Vzz_1e21_V_per_m2": -1.69, "asymmetry": 0.0, "isotope": "105Pd", "quadrupole_coupling_size_MHz": 27.0, "highest_NQR_line_MHz": 8.11}, "Pd4": {"Vzz_1e21_V_per_m2": -0.38, "asymmetry": 0.42, "isotope": "105Pd", "quadrupole_coupling_size_MHz": 6.01, "highest_NQR_line_MHz": 1.75}, "Pt": {"Vzz_1e21_V_per_m2": -1.71, "asymmetry": 0.0, "Vzz_axis": "along c"}}}, "ground_state": {"method": "r²SCAN", "program": "our DFT code", "energy_above_hull_meV_per_atom": 34, "magnetic_order": "ferromagnetic"}, "notes_on_the_results": {"notes": ["In 10²¹ V/m², Vzz comes out as +0.13 (asymmetry 0.00) at Pd1. That isn't given as a value, since it changes much with the k-points.", "At Pt, a coarser mesh of k-points changes the gradient by 15%.", "By Löwdin's projections in our DFT code, Pt's d orbitals hold 8.99 electrons, and dxy + dx²−y² − (dxz + dyz)/2 − dz² is −0.02, with z along the axis of Vzz. These counts move charge from anions to cations, so they compare only between sites with like neighbours, and to about 0.03 electron. A positive imbalance makes Vzz more positive, but uneven p orbitals, which aren't counted, often outweigh it.", "The gradient at Pd2, Pd3, Pd4 and Pt is what is left of large parts that cancel. In our repeats of gradients over 0.3 × 10²¹ V/m² that passed our other checks, our DFT code's and VASP's sizes differed by over a quarter at 3 of 36 sites of Pd.", "The gradient at Ni is less sure than the known error says. In our repeats of gradients over 0.3 × 10²¹ V/m² that passed our other checks, our DFT code's and VASP's sizes differed by over a quarter at 17 of 48 sites of Ni, against 4% of the sites of most other elements.", "At Ni, Pd2, Pd3 and Pd4, a coarser mesh of k-points may change the gradient by up to a quarter, or by 0.04 × 10²¹ V/m² where it is small.", "Where the asymmetry is near 1, Vzz's sign and axis say little."]}, "run_times": {"this_property": ["Our DFT code, r²SCAN single point with electric field gradients (12 atoms, 1,024 k-points, spin-polarised): 1.7 min on 16 vCPUs (Intel Xeon).", "Our DFT code, r²SCAN single point with electric field gradients on a coarser k-mesh as a check (12 atoms, 486 k-points, spin-polarised): 86 s on 4 vCPUs (Intel Xeon).", "Our DFT code, r²SCAN single point (12 atoms, 486 k-points, spin-polarised): 27 s on 16 vCPUs (AMD EPYC).", "Together these used 40 vCPU-minutes."]}}